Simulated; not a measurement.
{"step": "Ga• + HCl → Ga–Cl + H", "site": "a dangling bond on Ga, backed by two As and one O", "place": "0.5 Å into the In₀.₅Ga₀.₅As from interface 2, the lower cation-terminated (001) face of In₀.₅Ga₀.₅As under Al₂O₃", "stack": "Al₂O₃ on cation-terminated In₀.₅Ga₀.₅As(001)", "series": ["a molecule that passivates one dangling bond and frees an H atom (at H122, a dangling bond on Ga, backed by two As and one O) in a stack of Al₂O₃ on cation-terminated In₀.₅Ga₀.₅As(001), by the molecule", "the step X• + HCl → X–Cl + H (X is the site's own atom), at the dangling bonds in a stack of Al₂O₃ on cation-terminated In₀.₅Ga₀.₅As(001)"], "model": "The clean cell has 262 atoms and is 11.8 × 11.7 Å in the plane. It repeats 19 Å of In₀.₅Ga₀.₅As and 13 Å of amorphous Al₂O₃, with no vacuum. The cell is a periodic stack of 19 Å of In₀.₅Ga₀.₅As(001), at its own r²SCAN lattice in the plane, and 13 Å of amorphous Al₂O₃, of about 3.2 g/cm³. The alloy is ordered, with In and Ga in alternate planes that are normal to the interface. The channel's two faces have 19 In–O, 14 Ga–O and 2 Ga–H bonds. The film has just enough oxygen to close every shell. The learned potentials NEP89 and PET-MAD melted the film and cooled it over about 140 ps, with restraints that kept the faces' chosen bonds, the layers and a small dipole, and kept it from crystallising. It was chosen from several such quenches for a clean gap and a weak field in the channel, in r²SCAN. r²SCAN made and undid 12 defects in it, to let it settle, and relaxed its atoms and its period. A real interface has many local structures, and this is only one model. The disorder of so small a cell leaves a built-in field of about 0.5 V/nm in the film, in HSE06, which shifts its levels with depth.", "method": "Plane-wave PAW DFT in our DFT code, with waves that fade out about a cutoff of 510 eV and end at 561, the one k-point (¼, ¼, ¼) and 0.01 eV of Gaussian smearing. A model of springs sketched routes for this step, with its possible partners and the sides from which they meet. A learned potential followed those, and proposed 3 routes. The meta-GGA r²SCAN took a single point at each one's top, and relaxed the ends of each, with all atoms free in a fixed lattice. It ran a climbing-image nudged elastic band of five inner images on 1 of them. The values in the screened hybrid HSE06, the double range-separated hybrid HISS, the long-range corrected hybrid LC-ωPBE, r²SCAN+rVV10 and the GGA RPBE are single points on r²SCAN's structures. The periodic images of each stage's fitted dipole are removed by this study's own model of layered dielectrics. Every functional's start, top and end were solved with a search for lower electronic states. This is one step at one site of one model, and another mechanism can be lower. The energies have no vibrations, tunnelling or temperature.", "known_errors": "Against 10 measured activation energies of H₂'s reaction with dangling bonds and of the H's loss, with zero-point terms, HSE06 was 0.35 eV off on average (16% of their size). That missed our marks, but beat predicting no change between like cases. The others' mean misses were: HISS 0.36 eV (17%), r²SCAN 0.39 eV (18%). At the Si and Ge of a channel, its barriers counted from H₂ in the gas were on average 0.33 eV too low (21%), and its energies to free an H atom 0.48 eV too high (18%). Some of the measured barriers count from H₂ dissolved in the oxide, which could move that first error by 0.1 eV (6%) either way. Those are all in Si, SiGe, SiC or SiO₂, and no other material's, passivant's or step's energy was checked. In 162 cases drawn at random, a wider search from another seed found a top over 0.1 eV lower in r²SCAN for 11, by up to 1.05 eV (65% of its barrier). In 124 cases, VASP's r²SCAN barrier on the same structures differed by 0.01 eV on average (0.9%). A site alone was relaxed once from the clean stack's structure, with no search for lower forms. ", "notes": ["In r²SCAN the H that is given off ends bonded to As10, and not as a free atom.", "HSE06 gave no path of its own. Its start relaxed to the end's bonds, or most of the way. The hybrids' values are single points on r²SCAN's path.", "In r²SCAN another route's end, with the products placed otherwise, lies 0.26 eV under this one's, so the barrier from there is that much higher."], "conventions": "The reaction energy is the end's less the start's. Each is this route's own local minimum, with the reactants or the products side by side, and their lowest form can lie well under it. Atoms keep their numbers in the clean stack, but for added ones and the site's own H, which follow those, and z runs across the layers. Each near atom is given in one periodic image, so a bond may cross the cell's edge. An IAO charge is an atom's charge in our DFT code's intrinsic atomic orbitals.", "bonds_in_r²SCAN": {"broken": ["In7–As10", "Cl263–H264"], "formed": ["Ga2–Cl263", "As10–H264"]}, "reverse_barrier_eV": {"HSE06": 1.22, "HISS": 1.4, "LC-ωPBE": 1.6, "r²SCAN": 1.16, "r²SCAN+rVV10": 1.15, "RPBE": 0.97}, "reaction_energy_between_the_separated_parts_eV": {"HSE06": 0.7, "HISS": 0.48, "LC-ωPBE": 0.26, "r²SCAN": 0.54, "r²SCAN+rVV10": 0.29, "RPBE": 1.32}, "agreement_of_the_functionals": {"spread_of_the_barrier": "0.11 eV, or 85% of HSE06's barrier", "all_give_the_reaction_energy_one_sign": true}, "paths": {"r²SCAN": {"distance_along_it_angstrom": [0.0, 0.55, 1.22, 1.92, 2.58, 3.19, 3.82], "uncorrected_energy_eV": [0.0, 0.06, -0.32, -0.59, -0.84, -1.04, -1.1], "lengths_angstrom": {"Ga2–Cl263": [2.75, 2.56, 2.34, 2.33, 2.33, 2.32, 2.32], "In7–As10": [2.99, 2.99, 3.26, 3.53, 3.65, 3.73, 3.68], "As10–H264": [2.79, 2.58, 2.4, 1.99, 1.6, 1.53, 1.51], "Cl263–H264": [1.34, 1.6, 2.38, 2.88, 3.11, 3.39, 3.62]}}}, "hydrogen's_vibrations_in_r²SCAN": {"moving_atoms_with_all_others_held": ["H264"], "harmonic_modes_per_cm": {"start": [339, 508, 1936], "top": ["393i", 581, 640], "end": [502, 537, 2128]}, "zero_point_energy_to_add_eV": {"barrier": {"H": -0.097, "D": -0.068}, "reverse_barrier": {"H": -0.121, "D": -0.085}, "reaction_energy": {"H": 0.024, "D": 0.017}}}, "rates": {"about": "Estimates as (kT/h) exp(−barrier/kT), with any zero-point term above, and with no entropy or tunnelling. They are for atoms that already lie as at that end, so the supply of a reactant isn't in them. A barrier under 0.15 eV has none, nor has a path with no top between its ends, or an end that is held or that lies over a dip. The isotope ratio is from the harmonic partition functions of the modes above. An error of 0.1 eV is a factor of 18 at 125 °C, and of 6 at 400 °C.", "reverse at 125 °C": {"log10_per_second": {"HSE06": -1.0, "HISS": -3.3, "LC-ωPBE": -5.8, "r²SCAN": -0.2, "r²SCAN+rVV10": -0.1, "RPBE": 2.2}, "spread_in_decades": 8.0, "rate_over_that_with_D_for_every_moving_H": 2.9}, "reverse at 400 °C": {"log10_per_second": {"HSE06": 4.9, "HISS": 3.6, "LC-ωPBE": 2.1, "r²SCAN": 5.4, "r²SCAN+rVV10": 5.4, "RPBE": 6.8}, "spread_in_decades": 4.7, "rate_over_that_with_D_for_every_moving_H": 2.0}}, "electrons_in_HSE06": {"gap of In₀.₅Ga₀.₅As, eV": 0.52, "start": {"iao_charges": {"Cl263": 0.02, "H264": 0.2, "Ga2": 0.54}, "hirshfeld_spins": {"In7": 0.29, "As10": 0.1, "O117": 0.08, "As15": 0.08}, "localised orbitals over the valence edge of In₀.₅Ga₀.₅As": [{"eV": 0.25, "spin": "up", "filling": 1.0, "largest_shares": {"In7": 0.21, "As10": 0.11, "H264": 0.09, "As15": 0.08}}, {"eV": 1.13, "spin": "down", "filling": 0.0, "largest_shares": {"In7": 0.21, "As15": 0.08, "As10": 0.07, "H264": 0.07}}]}, "top": {"iao_charges": {"Cl263": -0.09, "H264": 0.08, "Ga2": 0.55}, "hirshfeld_spins": {"In7": 0.18, "As10": 0.18, "Cl263": 0.16, "H264": 0.14}, "localised orbitals over the valence edge of In₀.₅Ga₀.₅As": [{"eV": -0.26, "spin": "up", "filling": 1.0, "largest_shares": {"As10": 0.18, "H264": 0.16, "Cl263": 0.11, "In7": 0.08}}, {"eV": 0.79, "spin": "down", "filling": 0.0, "largest_shares": {"H264": 0.15, "As10": 0.15, "In7": 0.14, "Cl263": 0.09}}]}, "end": {"iao_charges": {"Cl263": -0.25, "H264": 0.01, "Ga2": 0.57}, "hirshfeld_spins": {"In7": 0.35, "As15": 0.18, "O117": 0.08}, "localised orbitals over the valence edge of In₀.₅Ga₀.₅As": [{"eV": 0.2, "spin": "up", "filling": 1.0, "largest_shares": {"In7": 0.29, "As15": 0.18, "O117": 0.07}}, {"eV": 1.2, "spin": "down", "filling": 0.0, "largest_shares": {"In7": 0.26, "As15": 0.14, "O117": 0.07, "In23": 0.05}}]}}, "ends_in_r²SCAN": {"start": [{"atom": "Cl263", "bonds_angstrom": {"H264": 1.344}}, {"atom": "H264", "bonds_angstrom": {"Cl263": 1.344}}, {"atom": "Ga2", "bonds_angstrom": {"O118": 1.821, "As9": 2.433, "As10": 2.469}, "bond_angles_degrees": [103.5, 124.2, 129.9]}], "end": [{"atom": "Cl263", "bonds_angstrom": {"Ga2": 2.321}}, {"atom": "H264", "bonds_angstrom": {"As10": 1.514}}, {"atom": "Ga2", "bonds_angstrom": {"O118": 1.827, "Cl263": 2.321, "As9": 2.407, "As10": 2.492}, "bond_angles_degrees": [87.9, 104.5, 104.9, 112.4, 122.6, 123.2]}]}, "near_atoms_in_r²SCAN_angstrom": {"start": {"H264": [-0.12, -0.37, -0.13], "Cl263": [-1.0, -1.38, -0.19], "In7": [1.18, 1.83, 0.07], "As10": [-1.23, 1.33, 1.77], "O117": [2.66, 0.39, -1.0], "O153": [0.47, 0.26, -2.85], "Ga2": [-3.12, -0.03, 0.94], "In21": [0.38, -0.33, 3.15], "O127": [0.34, 2.81, -1.58], "As13": [2.15, -1.86, 1.78], "Al135": [2.23, -0.15, -2.65], "In5": [0.7, -3.67, 0.57], "Al142": [-0.96, -0.67, -3.62], "O262": [-0.94, -2.28, -2.96], "O249": [-2.71, -0.52, -3.09], "O125": [0.66, -4.03, -1.5], "O118": [-4.46, 0.41, -0.2], "Al258": [-2.77, -2.38, -2.61], "As15": [1.99, 3.8, 1.87], "O121": [-4.06, -2.15, -1.37], "As9": [-3.94, -2.04, 2.03], "Ga20": [-2.56, 2.47, 3.48], "Al197": [-5.19, -0.78, -1.28], "O124": [-1.71, 5.06, -0.7], "In17": [-5.55, -0.46, 3.38]}, "top, those over 0.1 Å from the start": {"H264": [0.0, 0.0, 0.0], "Cl263": [-0.98, -1.25, -0.22], "In7": [1.09, 1.77, 0.05], "Ga2": [-3.0, -0.12, 0.86]}, "end, those over 0.1 Å from the start": {"H264": [-0.91, 2.06, 1.01], "Cl263": [-1.15, -1.32, -0.25], "In7": [1.48, 1.87, -0.04], "As10": [-1.46, 1.09, 2.04], "O117": [2.74, 0.36, -1.07], "Ga2": [-3.01, -0.35, 0.73], "In21": [0.53, -0.35, 3.14], "In5": [0.59, -3.56, 0.47], "O118": [-4.41, 0.31, -0.25], "Ga20": [-2.66, 2.53, 3.58]}}, "run_times": ["r²SCAN relaxation in our DFT code (262 atoms): 176 s on 16 vCPUs (AMD EPYC).", "r²SCAN single point with a search for lower states in our DFT code, 6 runs (261 to 263 atoms): 114 to 776 s each on 32 vCPUs (AMD EPYC, AMD EPYC 9755, Intel Xeon).", "sketches of the reaction's routes from a model of springs: 3 s on 2 vCPUs (AMD EPYC).", "searches for saddles and their ends with a learned potential, and not DFT (263 atoms): 40 s on one shared H100.", "r²SCAN single point in our DFT code, 3 runs (263 atoms): 119 to 259 s each on 16 vCPUs (AMD EPYC, Intel Xeon).", "r²SCAN relaxation of a reaction's end in our DFT code, 8 runs (261 to 263 atoms): 414 to 1,002 s each on 16 vCPUs (AMD EPYC, Intel Xeon, Intel Xeon 6975P-C, Intel Xeon Platinum 8375C).", "r²SCAN elastic band in our DFT code (263 atoms): 7,278 s on 32 vCPUs (Intel Xeon).", "HSE06 relaxation in our DFT code (262 atoms): 330 s on 32 vCPUs (AMD EPYC).", "HSE06 single point with a search for lower states in our DFT code (262 atoms): 55 s on one H200.", "HSE06 relaxation of a reaction's end in our DFT code, 2 runs (263 atoms): 2,673 to 5,664 s each on 32 vCPUs (AMD EPYC, AMD EPYC 9755).", "HSE06 relaxation of a reaction's end in our DFT code (263 atoms): 40 s on one H100.", "HSE06 single point with a search for lower states in our DFT code, 5 runs (261 to 263 atoms): 54 to 96 s each on one H100.", "HSE06 single point with a search for lower states in our DFT code (263 atoms): 2,944 s on 60 vCPUs (AMD EPYC).", "HISS single point with a search for lower states in our DFT code, 4 runs (261 to 263 atoms): 68 to 106 s each on one H100.", "HISS single point with a search for lower states in our DFT code, 2 runs (262 to 263 atoms): 844 to 1,827 s each on 60 vCPUs (AMD EPYC).", "RPBE single point with a search for lower states in our DFT code, 6 runs (261 to 263 atoms): 92 to 585 s each on 32 vCPUs (AMD EPYC, AMD EPYC 9755, Intel Xeon).", "r²SCAN+rVV10 single point with a search for lower states in our DFT code, 6 runs (261 to 263 atoms): 99 to 787 s each on 32 vCPUs (AMD EPYC, AMD EPYC 9755, Intel Xeon).", "LC-ωPBE single point with a search for lower states in our DFT code, 3 runs (262 to 263 atoms): 111 to 231 s each on one H100.", "LC-ωPBE single point with a search for lower states in our DFT code, 3 runs (261 to 263 atoms): 3,818 to 12,770 s each on 60 vCPUs (AMD EPYC, Intel Xeon).", "r²SCAN displacements of hydrogen in our DFT code, 3 runs (263 atoms): 678 to 1,010 s each on 16 vCPUs (AMD EPYC, Intel Xeon)."]}